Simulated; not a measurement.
{"formula": "Ag4TeS5", "space_group": "I4/m", "property": "surface energy and work function", "of": {"face": "(0 0 1)", "termination": "Ag4TeS5, with Ag4TeS5 at 2.64 Å beneath it as cut"}, "method": {"name": "r²SCAN on a slab", "program": "dft", "known_error": "In our r²SCAN tests, work functions were 0.2 eV too low on average and up to 0.7 (37 faces of 16 crystals), and five elements' mean surface energies within 21% of measurement; compounds' are untested."}, "notes": ["The surface stress is rough: in our test on one face of a metal, it went from 0.8 to 1.9 N/m with the mesh and the thickness.", "The cut breaks 10.8 Ag–S (2.64 Å) and 2.7 Te–S (2.64 Å) bonds per nm², for the two new faces together.", "The slab is bare and stoichiometric. A learned potential (PET-OMat) chose its cut and starting positions, from which r²SCAN relaxed it. A reconstruction may have been missed, and no other thickness was tried.", "The values leave out spin–orbit coupling."], "caution": "Some of these results are doubtful; see the notes after them.", "structure": {"cell": {"a": 8.588, "c": 5.276}, "sites": [["Ag", "8h", 0.2035, 0.3986, 0], ["Te", "2a", 0, 0, 0], ["S", "2b", 0, 0, 0.5], ["S", "8h", 0.0832, 0.7061, 0]], "relaxed_in": "r²SCAN", "starting_structure": "a calculated one from the Alexandria database", "slab": {"atoms": 40, "thickness_A": 10.6, "surface_cell": {"a": 8.59, "b": 8.59, "gamma": 90.0}}}, "values": {"surface_energy_J_per_m2": 0.34, "work_function_eV": 4.87, "tensile_surface_stress_averaged_over_directions_N_per_m": 0.9, "outer_atoms_move_out_from_slab_middle_A": {"S": {"least": -0.29, "greatest": -0.04}, "Ag": -0.15, "Te": 0.28}}, "ground_state": {"method": "r²SCAN", "program": "dft", "energy_above_hull_meV_per_atom": 56, "magnetic_order": "none"}, "notes_on_the_results": {"notes": ["The atoms of so soft a crystal can stay where the learned potential left them, with forces under the limit, so the outer atoms' moves are unsure."]}, "run_times": {"this_property": ["The learned potential PET-OMat, first guess at the structure, which DFT may not use (10 atoms): 10 s on 4 vCPUs (AMD EPYC).", "The learned potential PET-OMat, screening and relaxations of candidate slabs, 3 runs (at most 112 atoms): from 1.9 min (1 face) to 8.6 min (14 faces) on 16 vCPUs (Intel Xeon), summing to 13 min.", "r²SCAN relaxation in a fixed cell, 4 runs (cell with vacuum): from 40 s (30 atoms, 49 k-points, 6 steps) to 1.9 min (60 atoms, 20 k-points, 6 steps) on 16 vCPUs (AMD EPYC), summing to 5.1 min.", "r²SCAN single point, 8 runs: from 14 s (10 atoms, 11×11×11 k-mesh) to 2.3 min (60 atoms, 42 k-points, cell with vacuum) on 16 vCPUs (AMD EPYC), summing to 8.4 min.", "Together these used 7.0 vCPU-hours.", "These runs were for 4 cuts of its faces together."]}}